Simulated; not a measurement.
{"material": "amorphous Mg₀.₈Al₀.₂O₁.₁ on SiGe₃", "family": "amorphous insulators on silicon, germanium and other cubic channels", "design": {"channel": "SiGe3", "host": "Mg", "guest": "Al", "share": 0.2, "nitrogen": 0}, "what": "one cell of amorphous Mg₀.₈Al₀.₂O₁.₁", "formula": "Al12Mg48O66", "method": "Quenched from the melt with the learned potential PET-MAD, which also gave the vibrations, and relaxed with its cell in r²SCAN (our DFT code). The gap with vibrations is from one snapshot, so its difference from the gap at rest is noisy. A gap is at Γ. It passes over one filled level for every 20 anions, and up to as many empty ones that are spread over fewer than ten atoms. The optical permittivity is from r²SCAN in VASP.", "check_against_measurements": {"summary": "This method failed its check, against internal photoemission from one group on 12 channels and photoemission from seven groups on silicon. Between channels, a change in the insulator's conduction edge over the channel's valence edge was 0.68 eV off (root mean square), where 0.5 was allowed and predicting no change gives 0.70. A change of insulator was 0.69 eV off for electrons, against 0.64, and 0.87 for holes, against 0.92. Without silica, both were about twice as far off as predicting no change. Against internal photoemission, the conduction edges of insulators other than silica lay 0.5 eV too low on silicon, on average, and 0.5 eV too high on germanium. Barriers for holes were 0.7 eV too high on average, and Al₂O₃'s and HfO₂'s on silicon 0.9 to 2.3 eV too high. Nine of the alloy channels weren't compared, SiGe among them. The channel's gap, which the barrier for electrons subtracts, is unchecked, as are the density, the permittivity and the bonds.", "properties": {}}, "caveats": ["By our own rule, a cell is partly crystallised if its cations' strongest Bragg peak is over half a perfect crystal's. Glassy ones have 0.15 to 0.4 of it, and some lie between.", "The hybrid's gaps of these glasses can miss those of real films by about 2 eV either way. Silica's is 9.9 eV against a measured 8.9 (Afanas'ev and Stesmans, 2000)."], "quench_ps": 13.8, "partly_crystallised": false, "density_g_cm3": 2.87, "optical_permittivity_zz": 2.818, "gap_ev": {"r2scan": 3.476, "hse06": 4.462, "dielectric_dependent_pbe0": 6.202, "dielectric_dependent_pbe0_with_vibrations": 5.887}, "cations": {"Al": {"anions_around": 4.0, "median_bond_angstrom": 1.764}, "Mg": {"anions_around": 4.5, "median_bond_angstrom": 2.021}}, "largest_force_left_ev_angstrom": 0.061, "structure_from_learned_potential": {"lattice_angstrom": [[11.392, 0.0, 0.0], [0.0, 11.392, 0.0], [0.0, 0.0, 11.392]], "sites_fractional": [["Mg", 0.8087, 0.921, 0.7419], ["O", 0.4197, 0.1737, 0.1538], ["O", 0.8639, 0.2398, 0.1634], ["O", 0.2652, 0.1536, 0.8084], ["O", 0.7498, 0.1177, 0.9743], ["O", 0.724, 0.4029, 0.8915], ["O", 0.1516, 0.7688, 0.4274], ["Mg", 0.3263, 0.2756, 0.2565], ["O", 0.7214, 0.6534, 0.8745], ["Mg", 0.4439, 0.5685, 0.6391], ["O", 0.4175, 0.9765, 0.6706], ["O", 0.1479, 0.8162, 0.1773], ["O", 0.2233, 0.8412, 0.6639], ["O", 0.8583, 0.0951, 0.7399], ["Mg", 0.5, 0.8713, 0.7823], ["O", 0.5879, 0.49, 0.7085], ["Mg", 0.3135, 0.4223, 0.8225], ["Mg", 0.3777, 0.3493, 0.494], ["Mg", 0.8956, 0.5321, 0.4017], ["Mg", 0.3949, 0.9432, 0.3327], ["O", 0.6233, 0.1624, 0.7738], ["Mg", 0.0047, 0.2679, 0.2887], ["Mg", 0.1362, 0.4642, 0.3493], ["Al", 0.6767, 0.9617, 0.4514], ["Mg", 0.0261, 0.1217, 0.6831], ["Mg", 0.7741, 0.2636, 0.4373], ["Mg", 0.5609, 0.3116, 0.6895], ["Mg", 0.1844, 0.5304, 0.6063], ["O", 0.9405, 0.542, 0.8797], ["Al", 0.9857, 0.23, 0.0594], ["Al", 0.2795, 0.6935, 0.4165], ["Mg", 0.6573, 0.6586, 0.7113], ["Mg", 0.1669, 0.0923, 0.932], ["O", 0.678, 0.8314, 0.3605], ["Mg", 0.9498, 0.571, 0.1667], ["Mg", 0.915, 0.0582, 0.9095], ["Al", 0.7998, 0.5287, 0.9309], ["O", 0.6393, 0.3049, 0.1252], ["O", 0.5601, 0.5743, 0.2579], ["O", 0.5382, 0.0191, 0.4233], ["Mg", 0.7484, 0.8067, 0.9519], ["O", 0.0259, 0.0834, 0.0349], ["Al", 0.7242, 0.175, 0.1188], ["O", 0.489, 0.3234, 0.3558], ["Mg", 0.4118, 0.5514, 0.1674], ["O", 0.2271, 0.3229, 0.3926], ["Al", 0.0258, 0.8523, 0.8279], ["O", 0.2551, 0.5956, 0.2942], ["O", 0.9747, 0.4425, 0.276], ["O", 0.4898, 0.0664, 0.9484], ["Mg", 0.5676, 0.47, 0.8788], ["Mg", 0.0738, 0.9884, 0.1691], ["O", 0.6585, 0.915, 0.8455], ["Al", 0.6317, 0.0598, 0.8913], ["Al", 0.579, 0.4521, 0.3615], ["O", 0.3397, 0.1009, 0.3767], ["O", 0.3039, 0.4141, 0.6453], ["O", 0.8938, 0.4325, 0.6711], ["Mg", 0.1872, 0.4148, 0.0683], ["Mg", 0.1819, 0.1418, 0.4213], ["O", 0.4251, 0.2291, 0.6191], ["Mg", 0.613, 0.9119, 0.1969], ["Mg", 0.2421, 0.7133, 0.7704], ["Mg", 0.9203, 0.024, 0.3717], ["O", 0.5128, 0.7364, 0.6693], ["O", 0.4049, 0.7883, 0.4091], ["O", 0.9523, 0.8861, 0.4681], ["Mg", 0.0166, 0.3865, 0.8188], ["Mg", 0.4761, 0.3048, 0.0555], ["Al", 0.4033, 0.0408, 0.0784], ["Mg", 0.098, 0.5925, 0.9145], ["O", 0.0517, 0.4941, 0.5002], ["O", 0.7705, 0.0888, 0.4457], ["O", 0.0781, 0.0001, 0.8056], ["Mg", 0.8101, 0.7997, 0.2461], ["Mg", 0.6474, 0.625, 0.1142], ["O", 0.8904, 0.8864, 0.8988], ["O", 0.2574, 0.0066, 0.0441], ["Al", 0.1956, 0.6723, 0.1677], ["O", 0.519, 0.5756, 0.0114], ["Mg", 0.2547, 0.8396, 0.0167], ["O", 0.9261, 0.9187, 0.2327], ["O", 0.9431, 0.2605, 0.914], ["Mg", 0.8359, 0.7909, 0.5432], ["Mg", 0.5253, 0.1519, 0.2961], ["O", 0.7213, 0.917, 0.5943], ["O", 0.3894, 0.8084, 0.8987], ["Mg", 0.7768, 0.394, 0.1885], ["O", 0.7349, 0.4213, 0.3613], ["Mg", 0.2447, 0.0019, 0.7115], ["O", 0.909, 0.6734, 0.3019], ["O", 0.7883, 0.6308, 0.5901], ["Mg", 0.733, 0.4585, 0.6122], ["O", 0.1715, 0.0974, 0.5847], ["O", 0.5309, 0.5348, 0.4822], ["Mg", 0.9386, 0.6065, 0.7074], ["Mg", 0.7819, 0.2515, 0.8464], ["O", 0.0734, 0.2921, 0.6787], ["O", 0.4486, 0.9275, 0.173], ["O", 0.6992, 0.7885, 0.1142], ["O", 0.7972, 0.5371, 0.0901], ["O", 0.3462, 0.4009, 0.1325], ["O", 0.4583, 0.3329, 0.876], ["O", 0.3199, 0.6741, 0.0758], ["Mg", 0.433, 0.1631, 0.8081], ["Mg", 0.7305, 0.1228, 0.6266], ["O", 0.3623, 0.587, 0.8215], ["Mg", 0.556, 0.694, 0.4004], ["Al", 0.4095, 0.6641, 0.9464], ["O", 0.0612, 0.1026, 0.31], ["Al", 0.9908, 0.3657, 0.5711], ["O", 0.1032, 0.5735, 0.0955], ["O", 0.3079, 0.6367, 0.5554], ["O", 0.9515, 0.7987, 0.6953], ["Mg", 0.2401, 0.246, 0.6639], ["O", 0.9424, 0.2757, 0.4575], ["O", 0.1331, 0.7697, 0.9039], ["Mg", 0.4252, 0.0832, 0.5353], ["O", 0.1655, 0.426, 0.9032], ["Mg", 0.0267, 0.8058, 0.3239], ["Mg", 0.3811, 0.8165, 0.5887], ["O", 0.1112, 0.6033, 0.7347], ["O", 0.6967, 0.2903, 0.5858], ["Mg", 0.084, 0.8363, 0.5673], ["O", 0.6604, 0.0737, 0.2104], ["O", 0.1008, 0.2909, 0.1379]]}, "structure_after_r2scan": {"lattice_angstrom": [[11.42, -0.005, -0.04], [-0.005, 11.361, -0.017], [-0.04, -0.017, 11.355]], "sites_fractional": [["Mg", 0.8088, 0.9212, 0.7423], ["O", 0.4201, 0.1733, 0.1527], ["O", 0.8645, 0.2392, 0.1634], ["O", 0.2656, 0.1547, 0.8094], ["O", 0.7498, 0.118, 0.9744], ["O", 0.7238, 0.4034, 0.8909], ["O", 0.1515, 0.7685, 0.4281], ["Mg", 0.3262, 0.2749, 0.2554], ["O", 0.7227, 0.6539, 0.873], ["Mg", 0.4433, 0.5683, 0.6393], ["O", 0.4168, 0.9772, 0.671], ["O", 0.1496, 0.8174, 0.1785], ["O", 0.2231, 0.8413, 0.6649], ["O", 0.8589, 0.0954, 0.739], ["Mg", 0.4998, 0.8717, 0.7831], ["O", 0.5877, 0.4899, 0.7083], ["Mg", 0.3139, 0.422, 0.8234], ["Mg", 0.3784, 0.3498, 0.4937], ["Mg", 0.8956, 0.5313, 0.4016], ["Mg", 0.3938, 0.9425, 0.3314], ["O", 0.6233, 0.1615, 0.7734], ["Mg", 0.0049, 0.2679, 0.289], ["Mg", 0.1356, 0.4643, 0.3494], ["Al", 0.6764, 0.9614, 0.451], ["Mg", 0.0258, 0.1217, 0.6817], ["Mg", 0.7735, 0.2628, 0.4374], ["Mg", 0.561, 0.3111, 0.6895], ["Mg", 0.1845, 0.5298, 0.6069], ["O", 0.9405, 0.5419, 0.8806], ["Al", 0.9859, 0.2303, 0.06], ["Al", 0.279, 0.6933, 0.4168], ["Mg", 0.6567, 0.6586, 0.7103], ["Mg", 0.1665, 0.0946, 0.9323], ["O", 0.6778, 0.8305, 0.3602], ["Mg", 0.9507, 0.5706, 0.1664], ["Mg", 0.9146, 0.059, 0.9096], ["Al", 0.8001, 0.5291, 0.9307], ["O", 0.64, 0.3049, 0.1262], ["O", 0.5603, 0.5747, 0.2584], ["O", 0.5382, 0.0182, 0.4229], ["Mg", 0.7491, 0.8072, 0.9518], ["O", 0.0262, 0.0839, 0.0348], ["Al", 0.7245, 0.175, 0.1194], ["O", 0.4893, 0.3232, 0.3556], ["Mg", 0.412, 0.5515, 0.1671], ["O", 0.2276, 0.3234, 0.392], ["Al", 0.0255, 0.8526, 0.8287], ["O", 0.2552, 0.5949, 0.2943], ["O", 0.974, 0.4421, 0.2755], ["O", 0.4902, 0.0658, 0.9475], ["Mg", 0.5677, 0.4702, 0.8789], ["Mg", 0.073, 0.9889, 0.1694], ["O", 0.659, 0.9155, 0.8453], ["Al", 0.6316, 0.0601, 0.8916], ["Al", 0.5789, 0.4522, 0.3619], ["O", 0.3394, 0.1003, 0.376], ["O", 0.3046, 0.4141, 0.6454], ["O", 0.8938, 0.4323, 0.6701], ["Mg", 0.1874, 0.4145, 0.0684], ["Mg", 0.1827, 0.1422, 0.4211], ["O", 0.425, 0.2286, 0.6183], ["Mg", 0.6127, 0.9116, 0.1958], ["Mg", 0.2413, 0.7133, 0.7713], ["Mg", 0.9205, 0.0246, 0.3715], ["O", 0.5121, 0.7364, 0.6696], ["O", 0.4039, 0.7882, 0.4094], ["O", 0.9522, 0.8865, 0.4687], ["Mg", 0.0166, 0.3864, 0.8189], ["Mg", 0.4771, 0.3051, 0.056], ["Al", 0.4036, 0.0405, 0.0766], ["Mg", 0.0981, 0.5923, 0.9147], ["O", 0.0513, 0.4935, 0.5003], ["O", 0.7706, 0.0879, 0.4457], ["O", 0.078, 0.0004, 0.8053], ["Mg", 0.8102, 0.7995, 0.246], ["Mg", 0.6477, 0.625, 0.1149], ["O", 0.8911, 0.8866, 0.8996], ["O", 0.2578, 0.0073, 0.0426], ["Al", 0.1965, 0.673, 0.168], ["O", 0.5191, 0.5765, 0.0116], ["Mg", 0.255, 0.84, 0.0167], ["O", 0.926, 0.9185, 0.2322], ["O", 0.9432, 0.2608, 0.9142], ["Mg", 0.8357, 0.7914, 0.543], ["Mg", 0.5256, 0.1514, 0.2954], ["O", 0.7211, 0.9167, 0.5942], ["O", 0.3889, 0.8091, 0.8989], ["Mg", 0.7777, 0.3941, 0.1891], ["O", 0.7345, 0.4215, 0.3621], ["Mg", 0.2448, 0.0024, 0.7124], ["O", 0.9095, 0.673, 0.3018], ["O", 0.788, 0.6311, 0.59], ["Mg", 0.7329, 0.458, 0.6128], ["O", 0.171, 0.0968, 0.5845], ["O", 0.53, 0.5348, 0.4823], ["Mg", 0.9383, 0.6064, 0.708], ["Mg", 0.7818, 0.2518, 0.8465], ["O", 0.0739, 0.292, 0.6786], ["O", 0.4486, 0.9274, 0.1721], ["O", 0.6993, 0.7884, 0.1136], ["O", 0.7975, 0.5376, 0.0903], ["O", 0.3465, 0.4007, 0.132], ["O", 0.4589, 0.3324, 0.8758], ["O", 0.3198, 0.6745, 0.0758], ["Mg", 0.4333, 0.1628, 0.8072], ["Mg", 0.7292, 0.1217, 0.6265], ["O", 0.362, 0.5872, 0.8219], ["Mg", 0.5544, 0.6944, 0.4015], ["Al", 0.4094, 0.665, 0.9468], ["O", 0.0613, 0.1029, 0.3103], ["Al", 0.9907, 0.3652, 0.5711], ["O", 0.1037, 0.5739, 0.096], ["O", 0.3071, 0.6363, 0.5556], ["O", 0.9514, 0.7988, 0.6955], ["Mg", 0.2405, 0.2458, 0.6633], ["O", 0.9412, 0.2749, 0.4575], ["O", 0.1325, 0.77, 0.9049], ["Mg", 0.4254, 0.0825, 0.5346], ["O", 0.1659, 0.4259, 0.9029], ["Mg", 0.0269, 0.8063, 0.3239], ["Mg", 0.3801, 0.8162, 0.5897], ["O", 0.1103, 0.6033, 0.7345], ["O", 0.6963, 0.2896, 0.5859], ["Mg", 0.0839, 0.8361, 0.568], ["O", 0.6604, 0.0734, 0.2102], ["O", 0.1014, 0.291, 0.1385]]}, "run_times": ["r²SCAN and HSE06 on the channel's crystal in our DFT code (8 atoms): 227 s on 16 vCPUs (AMD EPYC).", "melt, quench and vibrations of the glass with PET-MAD, 6 runs (126 atoms): 2,616 to 4,400 s each on 4 vCPUs (AMD EPYC).", "r²SCAN relaxation of the glass in our DFT code, 6 runs (126 atoms): 61 to 354 s each on 16 vCPUs (AMD EPYC, Intel Xeon).", "levels of the glass in our DFT code, once with HSE06 and twice with dielectric-dependent PBE0, 6 runs (126 atoms): 252 to 393 s each on 16 vCPUs (AMD EPYC, Intel Xeon).", "melt and quench of the insulator on the channel with PET-MAD, 10 runs (251 atoms): 642 to 1,968 s each on 16 vCPUs (AMD EPYC, Intel Xeon).", "r²SCAN relaxation of the stack in our DFT code, 10 runs (251 atoms): 176 to 563 s each on 16 vCPUs (AMD EPYC, Intel Xeon)."]}